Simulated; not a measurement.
{"formula": "MnSb2S4", "space_group": "C2/m", "property": "band gap", "method": {"name": "HSE06, without phonons or spin–orbit coupling, but for the values that name the coupling", "program": "dft", "known_error": "In our tests on eight chalcogenides of divalent manganese, HSE06 missed the measured gap by 0.3 eV on average, and was about 1 eV too narrow in the one oxide."}, "notes": ["Whether the gap is direct is judged in the zone of the magnetic cell, which is twice as large as the crystal's primitive cell and folds its bands.", "That is with the moments along c, and is only an estimate, since a magnet's band edges may be other states in the two methods.", "The remaining notes are on the crystal's structure and ground state.", "A non-collinear magnetic order, of which none was calculated, may be lower.", "r²SCAN+rVV10 can choose the wrong magnetic order, or give one to a crystal that really has none."], "structure": {"cell": {"a": 12.557, "b": 3.802, "c": 15.074, "beta": 113.93}, "sites": [["Mn", "2a", 0, 0, 0], ["Mn", "2c", 0, 0, 0.5], ["Sb", "4i", 0.2313, 0, 0.3736], ["Sb", "4i", 0.3547, 0, 0.1305], ["S", "4i", 0.0069, 0, 0.1674], ["S", "4i", 0.1608, 0, 0.6724], ["S", "4i", 0.3442, 0, 0.9624], ["S", "4i", 0.3876, 0, 0.5411]], "relaxed_in": "r²SCAN+rVV10", "starting_structure": "a calculated one from the Materials Project"}, "values": {"band_gap_eV": 1.82, "gap_type": "indirect", "least_direct_gap_eV": 2.07, "band_gap_with_spin_orbit_eV": 1.77}, "measured": ["Measured on MnSb2S4 (phase not stated): band gap 1.0 eV (600 to 750 K, thermal gap, electrical conductivity)."], "ground_state": {"method": "r²SCAN+rVV10", "program": "dft", "energy_above_hull_meV_per_atom": 2, "band_gap_eV": 1.16, "band_gap_with_spin_orbit_eV": 1.11, "magnetic_order": "antiferromagnetic"}, "notes_on_the_results": {"notes": ["The gap with spin–orbit coupling is HSE06's, less the 0.05 eV that the coupling takes from the gap in r²SCAN+rVV10 on this structure."]}, "run_times": {"this_property": ["HSE06 single point with band energies (28 atoms, 18 k-points, bands at 7 k-points, spin-polarised): 7.8 min on 32 vCPUs (AMD EPYC)."]}}